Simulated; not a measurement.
{"formula": "C12H8MnN10", "space_group": "P-1", "property": "phonon spectrum", "method": {"name": "harmonic phonons by finite displacements in r²SCAN+rVV10", "program": "The DFT code for the forces and phonopy 4.13 for the interpolation, with our own scripts for the force constants and sums", "known_error": "In our tests of r²SCAN on magnetic insulators, mostly with a U, the highest optical frequency at Γ, without any longitudinal shift, was typically 1% from the measured one and at worst 35% (17 crystals), and the entropy, which lacks the spins' part, up to 22% too low (4)."}, "notes": ["The force constants are from frozen waves at 8 distinct wavevectors, on a superlattice that is at least 12 Å across. 2 further waves were calculated apart, and the interpolation doesn't use them.", "The LO–TO splitting is from Born charges and ε∞ found by perturbation theory with PBEsol+U, on the crystal as relaxed in PBEsol+U, with a U of 3.9 eV on Mn, so the longitudinal modes and the highest frequency are less sure than the rest.", "The sums over the modes are given whether or not the crystal survives to each temperature, and leave out anharmonicity, thermal expansion and the spins' part.", "An instability between the calculated wavevectors could be missed, as could a weak one to a uniform strain.", "The Debye temperature is that of a Debye spectrum with the same mean frequency, and can lie far from the usual one, which rests on the sound waves.", "A negative frequency is an imaginary one.", "Wavevectors q are in the reciprocal axes of the conventional cell.", "The remaining notes are on the crystal's structure and ground state.", "Without a U, the gap in r²SCAN+rVV10 of a compound with moments on an open d shell can be several times too narrow.", "r²SCAN+rVV10 can choose the wrong magnetic order, or give one to a crystal that really has none."], "caution": "Some of these results are doubtful; see the notes after them.", "structure": {"cell": {"a": 6.256, "b": 7.236, "c": 8.351, "alpha": 86.47, "beta": 68.04, "gamma": 88.79}, "sites": [["Mn", "1a", 0, 0, 0], ["C", "2i", 0.0839, 0.7362, 0.5376], ["C", "2i", 0.1158, 0.2818, 0.4974], ["C", "2i", 0.2373, 0.8937, 0.2628], ["C", "2i", 0.2685, 0.826, 0.4123], ["C", "2i", 0.3015, 0.3707, 0.9254], ["C", "2i", 0.3462, 0.6806, 0.85], ["N", "2i", 0.0406, 0.8742, 0.2389], ["N", "2i", 0.1377, 0.2152, 0.642], ["N", "2i", 0.2169, 0.2329, 1.0017], ["N", "2i", 0.3022, 0.8391, 0.8501], ["N", "2i", 0.415, 0.5115, 0.8333], ["H", "2i", 0.0892, 0.6818, 0.6597], ["H", "2i", 0.2656, 0.3543, 0.4057], ["H", "2i", 0.3725, 0.9685, 0.1591], ["H", "2i", 0.4329, 0.8446, 0.4252]], "relaxed_in": "r²SCAN+rVV10", "starting_structure": "a measured one from the Crystallography Open Database"}, "values": {"has_imaginary_modes": null, "highest_frequency_cm-1": 3200, "optical_frequencies_at_gamma_cm-1": [37, 52, 62, 66, 71, 89, 98, 102, 107, 123, 125, 126, 131, 135, 148, 151, 160, 166, 169, 187, 194, 219, 220, 237, 250, 276, 369, 376, 391, 392, 510, 520, 527, 528, 543, 551, 649, 650, 655, 657, 685, 686, 767, 767, 784, 788, 943, 946, 962, 966, 1000, 1004, 1012, 1014, 1037, 1042, 1078, 1078, 1094, 1094, 1096, 1098, 1173, 1176, 1242, 1251, 1310, 1312, 1424, 1426, 1441, 1441, 1479, 1481, 1598, 1599, 1603, 1605, 2202, 2228, 2265, 2271, 3164, 3165, 3181, 3182, 3197, 3198, 3200, 3200], "frequencies_at_zone_boundary_cm-1": {"q = (0, 1/2, 0)": [14, 30, 32, 56, 59, 73, 80, 83, 86, 98, 102, 106, 112, 122, 130, 138, 139, 147, 151, 151, 158, 167, 182, 197, 200, 224, 259, 271, 271, 371, 375, 390, 396, 511, 520, 527, 529, 543, 551, 649, 650, 654, 657, 685, 686, 767, 768, 785, 788, 941, 944, 963, 969, 1002, 1002, 1011, 1014, 1038, 1042, 1078, 1078, 1093, 1095, 1097, 1098, 1173, 1175, 1245, 1247, 1310, 1312, 1424, 1432, 1441, 1441, 1479, 1481, 1598, 1599, 1604, 1604, 2210, 2260, 2272, 2293, 3164, 3165, 3181, 3181, 3198, 3198, 3200, 3200], "q = (1/2, 0, 1/2)": [18, 32, 44, 50, 60, 63, 76, 78, 87, 100, 103, 110, 120, 122, 124, 129, 132, 151, 153, 156, 164, 172, 184, 198, 218, 221, 248, 253, 275, 373, 376, 389, 393, 512, 523, 525, 530, 543, 551, 644, 646, 655, 658, 684, 686, 766, 769, 783, 787, 944, 945, 962, 967, 1002, 1003, 1012, 1013, 1039, 1041, 1081, 1082, 1096, 1098, 1098, 1099, 1171, 1176, 1242, 1251, 1310, 1313, 1424, 1424, 1439, 1439, 1479, 1481, 1598, 1599, 1605, 1608, 2210, 2218, 2268, 2269, 3164, 3166, 3181, 3181, 3198, 3198, 3200, 3200], "q = (1/2, 1/2, 0)": [19, 40, 59, 60, 70, 70, 78, 88, 91, 99, 103, 106, 111, 112, 127, 128, 136, 145, 152, 156, 160, 172, 180, 200, 200, 223, 249, 270, 273, 374, 376, 387, 397, 511, 522, 526, 530, 543, 551, 645, 645, 654, 657, 685, 685, 767, 770, 785, 786, 943, 944, 962, 966, 1003, 1003, 1011, 1013, 1038, 1042, 1081, 1082, 1096, 1097, 1098, 1098, 1170, 1175, 1245, 1248, 1310, 1311, 1425, 1428, 1439, 1439, 1480, 1480, 1598, 1599, 1605, 1606, 2223, 2243, 2267, 2270, 3164, 3166, 3181, 3181, 3198, 3198, 3200, 3200], "q = (0, 1/2, 1/2)": [20, 25, 43, 46, 54, 72, 76, 88, 88, 98, 103, 114, 118, 119, 127, 134, 139, 146, 150, 150, 161, 164, 182, 198, 202, 225, 257, 271, 271, 371, 375, 388, 397, 512, 521, 528, 528, 544, 550, 648, 651, 654, 656, 685, 686, 767, 770, 786, 787, 942, 944, 963, 965, 1002, 1002, 1012, 1015, 1038, 1042, 1078, 1078, 1093, 1095, 1096, 1099, 1173, 1175, 1245, 1247, 1310, 1311, 1425, 1429, 1440, 1442, 1480, 1480, 1599, 1599, 1604, 1604, 2212, 2256, 2270, 2272, 3164, 3165, 3181, 3181, 3198, 3198, 3200, 3200], "q = (1/2, 1/2, 1/2)": [24, 44, 56, 61, 69, 75, 82, 89, 92, 96, 102, 105, 105, 128, 129, 132, 142, 143, 146, 150, 164, 166, 179, 198, 202, 227, 250, 270, 273, 374, 376, 389, 394, 512, 522, 526, 530, 543, 551, 644, 646, 654, 657, 683, 687, 768, 768, 784, 786, 942, 943, 962, 969, 1003, 1003, 1010, 1013, 1038, 1042, 1081, 1081, 1097, 1097, 1098, 1099, 1172, 1174, 1246, 1247, 1310, 1312, 1426, 1428, 1439, 1439, 1479, 1481, 1598, 1598, 1605, 1607, 2223, 2240, 2268, 2268, 3164, 3166, 3181, 3181, 3198, 3198, 3200, 3200], "q = (0, 0, 1/2)": [25, 34, 42, 49, 52, 54, 55, 72, 88, 98, 102, 120, 122, 125, 126, 133, 137, 143, 145, 161, 164, 170, 185, 195, 220, 229, 237, 250, 277, 369, 376, 391, 393, 513, 520, 527, 528, 543, 550, 648, 651, 657, 657, 686, 686, 767, 768, 785, 787, 944, 945, 963, 966, 1000, 1004, 1013, 1014, 1037, 1042, 1078, 1078, 1094, 1095, 1098, 1098, 1173, 1174, 1242, 1251, 1310, 1312, 1424, 1426, 1440, 1442, 1480, 1480, 1599, 1599, 1603, 1604, 2202, 2228, 2269, 2271, 3164, 3165, 3181, 3182, 3198, 3198, 3200, 3200], "q = (1/2, 0, 0)": [31, 39, 45, 51, 53, 64, 66, 88, 94, 102, 104, 111, 116, 118, 120, 127, 135, 153, 155, 159, 162, 170, 183, 197, 217, 218, 248, 248, 276, 373, 376, 391, 392, 512, 522, 525, 530, 543, 550, 645, 645, 655, 659, 684, 686, 767, 768, 784, 787, 944, 945, 962, 966, 1002, 1003, 1011, 1014, 1039, 1041, 1081, 1082, 1096, 1098, 1098, 1098, 1171, 1176, 1242, 1251, 1310, 1313, 1424, 1424, 1438, 1440, 1480, 1480, 1598, 1598, 1605, 1608, 2210, 2218, 2269, 2270, 3164, 3166, 3181, 3181, 3198, 3198, 3200, 3200]}, "dispersion_cm-1": {"(ζ, 0, 0)": {"ζ = 0": [0, 0, 0, 37, 52, 63, 66, 75, 89, 98, 102, 107, 123, 126, 127, 131, 137, "…", 3183, 3198, 3198, 3200, 3200], "ζ = 1/4*": [22, 26, 34, 54, 55, 62, 65, 75, 86, 98, 101, 111, 120, 124, 126, "…", 3182, 3198, 3198, 3200, 3200], "ζ = 1/2": [31, 39, 45, 51, 53, 64, 66, 88, 94, 102, 104, 111, 116, 118, 120, "…", 3181, 3198, 3198, 3200, 3200]}, "(0, ζ, 0)": {"ζ = 0": [0, 0, 0, 38, 52, 63, 66, 72, 89, 98, 102, 108, 123, 125, 126, 131, 136, "…", 3182, 3198, 3198, 3200, 3200], "ζ = 1/4*": [-23, -1, 26, 44, 55, 65, 71, 78, 92, 98, 105, 107, 117, 118, 126, "…", 3181, 3198, 3198, 3200, 3200], "ζ = 1/2": [14, 29, 32, 56, 59, 73, 80, 83, 86, 98, 102, 106, 112, 122, 130, "…", 3181, 3198, 3198, 3199, 3200]}, "(0, 0, ζ)": {"ζ = 0": [0, 0, 0, 40, 52, 63, 66, 75, 89, 98, 102, 107, 123, 125, 126, 131, 135, "…", 3182, 3197, 3198, 3200, 3200], "ζ = 1/4*": [15, 23, 34, 40, 53, 54, 67, 72, 89, 97, 100, 116, 121, 125, 127, "…", 3182, 3197, 3198, 3200, 3200], "ζ = 1/2": [25, 33, 43, 49, 52, 54, 55, 72, 88, 98, 102, 120, 122, 125, 126, "…", 3181, 3197, 3198, 3200, 3200]}}, "density_of_states": {"bin_width_cm-1": 200, "percent_of_modes": [25, 10, 6, 11, 4, 15, 4, 9, 2, 0, 0, 4, 0, 0, 0, 8, 1]}, "mean_frequency_cm-1": 959, "mean_frequency_by_element_cm-1": {"Mn": 172, "C": 835, "N": 618, "H": 1667}, "debye_temperature_of_the_mean_frequency_K": 1839, "widest_gap_cm-1": 871, "branch_groups": [{"branches": 29, "range_cm-1": [0, 289], "kinetic_energy_percent": {"N": 50, "C": 35, "Mn": 10}}, {"branches": 2, "range_cm-1": [369, 377], "kinetic_energy_percent": {"C": 48, "N": 31, "H": 21}}, {"branches": 2, "range_cm-1": [387, 397], "kinetic_energy_percent": {"C": 47, "N": 29, "H": 23}}, {"branches": 4, "range_cm-1": [508, 535], "kinetic_energy_percent": {"C": 70, "N": 30}}, {"branches": 2, "range_cm-1": [542, 553], "kinetic_energy_percent": {"C": 80, "N": 20}}, {"branches": 6, "range_cm-1": [644, 687], "kinetic_energy_percent": {"C": 66, "N": 30}}, {"branches": 2, "range_cm-1": [766, 771], "kinetic_energy_percent": {"H": 51, "C": 26, "N": 23}}, {"branches": 2, "range_cm-1": [783, 788], "kinetic_energy_percent": {"H": 47, "C": 29, "N": 24}}, {"branches": 2, "range_cm-1": [940, 948], "kinetic_energy_percent": {"N": 82, "C": 18}}, {"branches": 2, "range_cm-1": [962, 969], "kinetic_energy_percent": {"H": 78, "C": 21}}, {"branches": 2, "range_cm-1": [1000, 1004], "kinetic_energy_percent": {"H": 67, "C": 30}}, {"branches": 2, "range_cm-1": [1010, 1015], "kinetic_energy_percent": {"N": 47, "C": 43}}, {"branches": 2, "range_cm-1": [1037, 1042], "kinetic_energy_percent": {"H": 72, "C": 27}}, {"branches": 2, "range_cm-1": [1078, 1082], "kinetic_energy_percent": {"C": 57, "N": 25, "H": 18}}, {"branches": 4, "range_cm-1": [1093, 1099], "kinetic_energy_percent": {"H": 41, "C": 34, "N": 25}}, {"branches": 2, "range_cm-1": [1170, 1176], "kinetic_energy_percent": {"H": 88}}, {"branches": 2, "range_cm-1": [1242, 1251], "kinetic_energy_percent": {"N": 48, "C": 41, "H": 12}}, {"branches": 2, "range_cm-1": [1309, 1313], "kinetic_energy_percent": {"H": 69, "N": 20, "C": 10}}, {"branches": 2, "range_cm-1": [1422, 1432], "kinetic_energy_percent": {"N": 98}}, {"branches": 2, "range_cm-1": [1438, 1443], "kinetic_energy_percent": {"H": 50, "C": 41}}, {"branches": 2, "range_cm-1": [1479, 1481], "kinetic_energy_percent": {"C": 43, "H": 42, "N": 15}}, {"branches": 4, "range_cm-1": [1598, 1608], "kinetic_energy_percent": {"C": 77, "H": 14}}, {"branches": 4, "range_cm-1": [2202, 2293], "kinetic_energy_percent": {"C": 67, "N": 33}}, {"branches": 2, "range_cm-1": [3164, 3168], "kinetic_energy_percent": {"H": 92}}, {"branches": 2, "range_cm-1": [3181, 3183], "kinetic_energy_percent": {"H": 92}}, {"branches": 4, "range_cm-1": [3197, 3200], "kinetic_energy_percent": {"H": 91}}], "zero_point_energy_meV_per_atom": 178.3, "vibrational_free_energy_meV_per_atom": {"50 K": 178, "100 K": 176, "200 K": 167, "298 K": 155, "600 K": 93, "1000 K": -28}, "vibrational_entropy_J_per_K_mol_atoms": {"50 K": 2.2, "100 K": 5.4, "200 K": 10.4, "298 K": 14.5, "600 K": 24.3, "1000 K": 33.9}, "isochoric_heat_capacity_J_per_K_mol_atoms": {"50 K": 3.2, "100 K": 5.9, "200 K": 8.9, "298 K": 11.3, "600 K": 16.9, "1000 K": 20.4}, "isochoric_specific_heat_at_298_K_J_per_g_K": 1.01, "mean_on_site_force_constant_N_per_m": {"Mn": 122, "C": 852, "N": 600, "H": 231}, "rms_displacement_along_one_axis_at_298_K_Å": null, "rms_displacement_along_one_axis_at_0_K_Å": null, "rms_displacement_by_axis_at_298_K_Å": null}, "ground_state": {"method": "r²SCAN+rVV10", "program": "dft", "energy_above_hull_meV_per_atom": 323, "magnetic_order": "antiferromagnetic"}, "notes_on_the_results": {"notes": ["No mode is imaginary at the wavevectors that were calculated. Between them the interpolation dips to 44i cm⁻¹ in a few modes, which is probably its own error. Calculated directly at q = (1/4, −1/4, 1/4), where it gave 38i, the lowest mode is 23 cm⁻¹. At its other dips, calculated directly, the lowest mode is 18 cm⁻¹ at q = (1/4, 1/4, 1/2) and 19 cm⁻¹ at q = (1/2, 1/4, 1/2). The interpolation dips at q = (1/6, −1/6, 1/2), q = (0, 1/6, −1/6), q = (0, 1/4, 1/4), q = (1/3, 1/6, −1/6), q = (1/3, 1/6, 1/6) and q = (−2/5, 1/5, 1/5) too, where there is no direct result.", "The mode of 14 cm⁻¹ at q = (0, 1/2, 0) is within the calculation's noise of zero, and so might be imaginary.", "The optical frequencies at Γ are without the shift of the longitudinal modes, which takes none above the highest.", "The zone's boundary is listed only where a wave doubles the cell. The softest mode there has 40% of its kinetic energy on N, 37% on C and 21% on Mn, and moves the atoms mostly along c.", "The displacements are unsettled and may be far off, and the sums at 50 to 200 K are less sure than the rest, since they rest on the longest waves, which the interpolation makes too soft.", "The forces are those of its calculated antiferromagnetic order at 0 K.", "The dispersion's lines are in the reciprocal axes of the conventional cell, and run from Γ up to the wave that doubles the primitive cell. A point with * is interpolated, which is least sure for the lowest branches, and can make a real mode imaginary. At ζ = 0 the longitudinal modes have their shift for that direction. Here the interpolation may well make the lowest modes too soft. Only the lowest and the highest modes are listed, and … stands for the rest.", "The remaining notes are on the crystal's structure and ground state.", "The crystal's relaxation moved far from the starting structure.", "Its volume ends 10% smaller and its cell's c ends 8% shorter than in the measured structure from which it began. The calculation leaves out thermal and zero-point expansion."]}, "run_times": {"this_property": ["r²SCAN+rVV10 single point, 577 runs (spin-polarised): from 30 s (62 atoms, 48 k-points) to 4.2 min (248 atoms, 12 k-points) on 16 vCPUs, summing to 12 h.", "PBEsol+U single point (62 atoms, 18 k-points, spin-polarised): 13 s on 16 vCPUs (AMD EPYC).", "PBEsol+U relaxation, 3 runs (62 atoms, spin-polarised): from 24 s (16 k-points, 2 steps) to 90 s (18 k-points, 22 steps) on 16 vCPUs (AMD EPYC), summing to 2.7 min.", "PBEsol+U single point with band energies, 2 runs (62 atoms, 64 k-points, spin-polarised): 84 s (bands at 70 k-points) and 92 s (bands at 45 k-points) on 16 vCPUs (AMD EPYC).", "PBEsol+U DFPT permittivity and Born charges with their ground state (62 atoms, 24 k-points, further k-points of its own for the field's response, spin-polarised): 93 s on 16 vCPUs (AMD EPYC).", "phonopy, phonon spectrum and thermal properties from given force constants (31 atoms): 18 s on 4 vCPUs (AMD EPYC).", "phonopy, phonon density of states from given force constants (31 atoms): 8 s on 4 vCPUs (AMD EPYC).", "phonopy, phonon dispersion from given force constants (31 atoms): 2 s on 4 vCPUs (AMD EPYC).", "Together these used 188 vCPU-hours."]}}